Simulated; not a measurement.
{"material": "amorphous SiO₂/largely crystalline HfO₂ with an oxide layer of Mg", "family": "dipole layers between amorphous silica and largely crystalline hafnia", "design": {"dopant": "Mg", "codopant": null, "share": 50}, "added_cations_1e14_per_cm2": {"Mg": 7.26}, "method": "Learned potentials made this structure. NEP89 quenched the two films, and PET-MAD relaxed them, and then, with every mass set to 25 u, melted the middle of the stack at 5000 K, held it at 3200 K for 4.5 ps, cooled it to 1400 K in 9 ps and then to 100 K, and relaxed it. r²SCAN at 500 eV (PAW, Γ point, dipole correction) then relaxed it for up to 12 steps, towards 0.12 eV/Å. Atoms tagged 0 stayed where the potentials put them, and those tagged 2 moved as one body. A threshold shift is the vacuum step of a blank, which is the same stack with a layer of HfO₂, less this stack's.", "check_against_measurements": "This method missed its check: for six elements, differences between mean shifts were 0.32 V off, where 0.25 was allowed and predicting no change gives 0.44. That supports a large change's direction, and not its size. The other quantities are unchecked.", "limits": "There is no silicon channel, gate metal or fixed charge, and the layer was put at the interface by hand. The potentials have no explicit long-range electrostatics. PET-MAD's energies favour large dipoles more than r²SCAN's do, so it probably exaggerates differences between layers. The slab's free faces can set its gap.", "note": "This is one small glass. Its step scatters by about 0.8 V from glass to glass, so only the mean of many is a prediction. A state's shares are as the DFT code divides it among the atoms, and another division would give other shares.", "caution": "Some of these results are doubtful; see the notes after them.", "zero_of_the_shifts": "The blank only adds HfO₂ to HfO₂, which should shift nothing, yet its vacuum step lies 0.26 ± 0.05 V from that of the stack with no layer, for an unknown cause. So the zero of these shifts is unsure by about that much, and those from the blank were mostly more negative than the measured ones.", "threshold_shift_of_all_cells_V": {"mean": -0.404, "standard_error": 0.085, "cells": 128, "mean_from_the_stack_with_no_layer": -0.139}, "r2SCAN": {"vacuum_step_hafnia_less_silica_eV": -1.311, "slab_gap_eV": 4.302, "highest_filled_state_shares": {"O": 0.94, "Si": 0.05, "Hf": 0.0, "Mg": 0.01}, "lowest_empty_state_shares": {"O": 0.42, "Si": 0.0, "Hf": 0.56, "Mg": 0.02}, "threshold_shift_V": -0.595, "largest_force_left_eV_per_angstrom": 0.082, "dopants": {"Mg": {"effective_coordination_number": 4.37, "oxygen_bond_angstrom": 2.046, "share_of_its_oxygens_on_Si": 0.59, "share_of_its_oxygens_on_Hf": 0.66}}, "Si_O_Si_bridges": 40, "oxygens_on_one_Si": 16, "O_O_bonds": 0}, "structure_from_the_learned_potentials": {"cell_angstrom": [10.5, 10.5, 28.0], "elements": "O O O O O Si O Si O O O O Si O Si O Si O Si O O O O Si O Si Si Si O Si O O O Si O Si Si O Si Si O O Si O O Si O Si O O O O O O O Si Si O O O O Si O O O O O O Si O O Si O Hf O O O O Hf Hf O O Hf O O Hf O O Hf O Hf O O O O O Hf O Hf O O O O O O O Hf O O O Hf Hf Hf O O Hf O Hf Hf O O O Hf Hf Hf O O O O O O Hf Hf Hf O O Hf O O O O O O Hf O O O Mg O O Mg O O Mg Mg Mg Mg O Mg Mg", "tags": "0001011101010110011000000001011011100000001011011100110001011111101111011222212112112211212122221211222212212112211212122211112221121112111112121111111111111111", "positions_angstrom": [[1.98, 3.914, 8.03], [7.871, 2.614, 8.148], [5.545, 5.747, 6.652], [4.593, 7.774, 10.193], [4.013, 0.08, 6.072], [0.588, 0.83, 12.367], [3.632, 5.428, 10.201], [1.068, 5.806, 11.593], [9.98, 6.447, 5.27], [5.388, 9.392, 12.413], [4.756, 4.007, 8.419], [8.455, 5.668, 15.3], [0.583, 4.335, 8.759], [6.802, 9.136, 10.278], [3.987, 10.222, 12.182], [0.914, 9.46, 9.009], [7.845, 2.907, 6.533], [1.901, 4.756, 12.496], [2.062, 0.045, 9.682], [8.814, 4.104, 6.011], [8.344, 1.584, 5.697], [6.611, 7.559, 8.329], [1.002, 4.284, 5.616], [5.262, 9.753, 6.688], [1.362, 9.98, 6.495], [8.335, 0.04, 6.22], [10.143, 5.045, 6.11], [8.25, 1.159, 11.694], [5.351, 8.254, 6.064], [7.12, 3.762, 11.678], [7.061, 2.165, 12.067], [2.798, 0.661, 8.323], [10.431, 6.573, 12.468], [6.876, 8.989, 11.876], [4.298, 1.276, 12.602], [9.176, 7.733, 5.908], [5.084, 4.227, 6.85], [10.095, 8.07, 7.205], [2.203, 3.553, 6.442], [0.196, 9.522, 7.56], [6.27, 3.27, 6.282], [4.989, 9.603, 8.275], [4.607, 1.943, 14.099], [9.394, 0.018, 7.475], [8.536, 1.182, 10.11], [4.405, 4.011, 9.992], [2.123, 1.965, 6.137], [3.74, 6.731, 11.104], [7.934, 10.173, 12.32], [5.769, 4.184, 10.926], [6.756, 10.362, 6.559], [8.835, 9.25, 5.291], [9.641, 1.575, 12.368], [3.031, 9.52, 13.277], [10.26, 2.956, 8.932], [2.582, 0.539, 6.724], [6.294, 7.138, 6.781], [3.306, 10.08, 10.694], [7.734, 7.048, 6.1], [4.285, 6.526, 12.602], [8.334, 3.792, 10.552], [6.905, 8.998, 16.025], [7.478, 4.636, 13.018], [2.123, 7.138, 11.348], [1.199, 0.894, 10.823], [10.331, 5.324, 7.713], [3.494, 2.837, 10.489], [0.678, 5.123, 10.174], [8.768, 2.654, 9.452], [5.945, 2.748, 14.416], [3.7, 4.014, 6.033], [5.695, 8.515, 9.269], [4.449, 0.717, 15.138], [1.74, 7.265, 21.202], [5.238, 0.582, 22.73], [10.49, 0.896, 20.904], [5.237, 3.389, 22.668], [8.948, 4.748, 18.365], [8.741, 2.015, 21.197], [6.884, 4.351, 15.167], [8.688, 2.204, 18.95], [1.738, 0.583, 22.725], [1.734, 2.824, 15.256], [7.065, 7.734, 17.076], [5.242, 8.642, 22.676], [5.241, 7.266, 21.207], [3.353, 7.787, 16.891], [10.056, 10.292, 17.663], [3.491, 9.931, 22.302], [1.796, 7.385, 18.966], [10.492, 9.933, 22.3], [1.366, 4.761, 18.201], [3.49, 0.897, 20.91], [8.741, 5.83, 22.727], [5.236, 5.829, 22.73], [6.994, 8.674, 20.725], [1.635, 0.76, 17.581], [10.49, 6.149, 20.908], [0.013, 3.451, 18.623], [5.01, 7.474, 18.96], [1.739, 5.829, 22.723], [3.49, 6.15, 20.907], [1.736, 3.39, 22.663], [6.99, 6.15, 20.915], [1.711, 10.41, 15.76], [3.484, 3.419, 20.713], [10.488, 4.678, 22.292], [3.736, 10.313, 17.508], [10.49, 8.67, 20.722], [5.446, 5.765, 15.084], [3.29, 9.318, 15.352], [3.486, 4.679, 22.294], [5.239, 2.015, 21.201], [6.641, 5.173, 17.378], [2.878, 2.35, 16.775], [6.991, 9.932, 22.306], [5.325, 2.516, 18.645], [1.739, 2.014, 21.194], [8.714, 1.138, 16.805], [1.743, 8.64, 22.671], [8.739, 3.391, 22.666], [10.485, 3.42, 20.709], [1.919, 6.188, 16.913], [5.182, 6.618, 17.09], [0.052, 8.571, 18.613], [8.919, 7.484, 19.036], [6.988, 3.424, 20.715], [6.99, 0.9, 20.916], [8.742, 8.642, 22.679], [9.137, 1.047, 15.018], [0.031, 7.181, 16.987], [6.988, 4.68, 22.299], [7.099, 3.517, 18.537], [3.402, 8.744, 18.713], [0.2, 2.334, 16.853], [8.745, 0.583, 22.727], [8.63, 6.399, 17.264], [1.673, 2.212, 19.104], [3.762, 5.279, 17.46], [6.898, 10.469, 16.778], [1.686, 9.876, 18.998], [3.499, 8.673, 20.72], [2.351, 7.438, 14.701], [8.741, 7.269, 21.208], [0.314, 9.819, 12.891], [1.447, 1.818, 13.336], [7.457, 2.838, 16.643], [5.106, 1.152, 17.041], [1.717, 4.782, 15.415], [8.084, 8.807, 14.979], [3.022, 5.59, 13.962], [3.462, 3.149, 14.119], [7.249, 7.605, 12.592], [5.629, 7.286, 13.758], [1.44, 8.194, 13.039], [8.662, 6.28, 13.314], [9.17, 9.987, 13.979], [5.406, 8.551, 15.407], [2.679, 2.932, 12.181], [3.299, 3.57, 18.509]]}, "structure_after_r2SCAN": {"cell_angstrom": [10.5, 10.5, 28.0], "elements": "O O O O O Si O Si O O O O Si O Si O Si O Si O O O O Si O Si Si Si O Si O O O Si O Si Si O Si Si O O Si O O Si O Si O O O O O O O Si Si O O O O Si O O O O O O Si O O Si O Hf O O O O Hf Hf O O Hf O O Hf O O Hf O Hf O O O O O Hf O Hf O O O O O O O Hf O O O Hf Hf Hf O O Hf O Hf Hf O O O Hf Hf Hf O O O O O O Hf Hf Hf O O Hf O O O O O O Hf O O O Mg O O Mg O O Mg Mg Mg Mg O Mg Mg", "tags": "0001011101010110011000000001011011100000001011011100110001011111101111011222212112112211212122221211222212212112211212122211112221121112111112121111111111111111", "positions_angstrom": [[1.98, 3.914, 8.03], [7.871, 2.614, 8.148], [5.545, 5.747, 6.652], [4.574, 7.717, 10.133], [4.013, 0.08, 6.072], [0.546, 0.76, 12.306], [3.558, 5.376, 10.136], [1.042, 5.77, 11.568], [9.98, 6.447, 5.27], [5.368, 9.317, 12.371], [4.756, 4.007, 8.419], [8.416, 5.533, 15.177], [0.583, 4.335, 8.759], [6.77, 9.152, 10.238], [3.962, 10.128, 12.104], [0.914, 9.46, 9.009], [7.845, 2.907, 6.533], [1.87, 4.683, 12.42], [2.067, 0.024, 9.658], [8.814, 4.104, 6.011], [8.344, 1.584, 5.697], [6.611, 7.559, 8.329], [1.002, 4.284, 5.616], [5.262, 9.753, 6.688], [1.362, 9.98, 6.495], [8.335, 0.04, 6.22], [10.143, 5.045, 6.11], [8.237, 1.094, 11.637], [5.351, 8.254, 6.064], [7.068, 3.678, 11.613], [7.018, 2.077, 11.976], [2.798, 0.661, 8.323], [10.414, 6.534, 12.45], [6.859, 8.943, 11.823], [4.241, 1.191, 12.479], [9.176, 7.733, 5.908], [5.084, 4.227, 6.85], [10.095, 8.07, 7.205], [2.203, 3.553, 6.442], [0.196, 9.522, 7.56], [6.27, 3.27, 6.282], [4.989, 9.603, 8.275], [4.543, 1.854, 13.971], [9.394, 0.018, 7.475], [8.549, 1.127, 10.057], [4.357, 3.97, 9.965], [2.123, 1.965, 6.137], [3.695, 6.682, 11.023], [7.926, 10.111, 12.272], [5.704, 4.138, 10.918], [6.756, 10.362, 6.559], [8.835, 9.25, 5.291], [9.625, 1.548, 12.291], [2.988, 9.416, 13.166], [10.26, 2.956, 8.932], [2.582, 0.539, 6.724], [6.294, 7.138, 6.781], [3.296, 9.982, 10.62], [7.734, 7.048, 6.1], [4.26, 6.451, 12.503], [8.299, 3.747, 10.523], [6.857, 8.85, 15.887], [7.433, 4.55, 12.946], [2.089, 7.093, 11.287], [1.233, 0.889, 10.804], [10.331, 5.324, 7.713], [3.456, 2.777, 10.422], [0.615, 5.121, 10.158], [8.776, 2.617, 9.438], [5.886, 2.646, 14.29], [3.7, 4.014, 6.033], [5.674, 8.5, 9.248], [4.387, 0.61, 14.988], [1.678, 7.114, 21.001], [5.175, 0.431, 22.528], [10.427, 0.744, 20.702], [5.174, 3.238, 22.466], [8.871, 4.608, 18.2], [8.678, 1.864, 20.996], [6.828, 4.24, 15.04], [8.634, 2.057, 18.756], [1.675, 0.431, 22.523], [1.665, 2.753, 15.132], [6.99, 7.588, 16.936], [5.179, 8.491, 22.474], [5.178, 7.115, 21.005], [3.322, 7.652, 16.728], [9.991, 10.172, 17.494], [3.428, 9.779, 22.1], [1.736, 7.252, 18.767], [10.429, 9.781, 22.098], [1.263, 4.64, 17.985], [3.427, 0.745, 20.708], [8.678, 5.678, 22.526], [5.173, 5.677, 22.528], [6.931, 8.523, 20.523], [1.566, 0.616, 17.391], [10.427, 5.997, 20.706], [-0.053, 3.318, 18.432], [4.948, 7.325, 18.792], [1.676, 5.677, 22.521], [3.427, 5.998, 20.706], [1.674, 3.238, 22.461], [6.927, 5.999, 20.713], [1.632, 10.202, 15.614], [3.421, 3.267, 20.511], [10.425, 4.527, 22.09], [3.689, 10.18, 17.336], [10.427, 8.518, 20.52], [5.375, 5.65, 14.93], [3.259, 9.196, 15.218], [3.423, 4.528, 22.092], [5.176, 1.863, 20.999], [6.562, 5.024, 17.215], [2.825, 2.208, 16.608], [6.928, 9.781, 22.104], [5.274, 2.363, 18.464], [1.676, 1.863, 20.992], [8.646, 1.002, 16.64], [1.68, 8.489, 22.47], [8.676, 3.239, 22.464], [10.422, 3.269, 20.507], [1.848, 6.1, 16.726], [5.114, 6.476, 16.934], [-0.007, 8.447, 18.424], [8.86, 7.359, 18.856], [6.925, 3.272, 20.513], [6.927, 0.748, 20.714], [8.679, 8.49, 22.478], [9.068, 0.907, 14.857], [-0.044, 7.071, 16.808], [6.925, 4.528, 22.097], [7.048, 3.377, 18.359], [3.342, 8.608, 18.534], [0.14, 2.211, 16.654], [8.682, 0.432, 22.525], [8.569, 6.271, 17.122], [1.601, 2.076, 18.908], [3.682, 5.145, 17.284], [6.85, 10.324, 16.621], [1.628, 9.736, 18.81], [3.436, 8.521, 20.518], [2.311, 7.309, 14.578], [8.678, 7.117, 21.006], [0.27, 9.738, 12.77], [1.398, 1.723, 13.295], [7.419, 2.711, 16.47], [5.043, 1.028, 16.878], [1.653, 4.698, 15.253], [8.058, 8.631, 14.867], [3.048, 5.474, 13.856], [3.414, 3.066, 13.994], [7.235, 7.53, 12.476], [5.615, 7.182, 13.626], [1.393, 8.116, 12.959], [8.634, 6.206, 13.235], [9.16, 9.815, 13.894], [5.37, 8.439, 15.246], [2.585, 2.845, 12.076], [3.215, 3.438, 18.313]]}, "notes_on_the_results": {"known_limit": "The melt's height was fixed by an assumed volume for each oxide, mostly near its crystal's, so the added thickness largely repeats that input, and says little about which volumes suit a glass. Also, the blank's own HfO₂ opens about two Si–O–Si bridges a cell, and leaves about four more oxygens on one Si, so a gain in bridges against the blank needn't mean that a layer makes any. "}, "run_times": ["melt and quench of 2 cells with the learned potential PET-MAD, 64 runs (160 atoms): 1,959 to 4,689 s each on 4 vCPUs (AMD EPYC, Intel Xeon).", "r²SCAN relaxation, 128 runs (160 atoms): 95 to 532 s each on 16 vCPUs (AMD EPYC, Intel Xeon).", "HSE06 single point, 4 runs (160 atoms): 400 to 609 s each on 16 vCPUs (AMD EPYC, Intel Xeon)."]}